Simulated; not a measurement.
{"formula": "Au5Sb", "space_group": "P-62m", "property": "plasma frequency and Fermi velocity", "method": {"name": "r²SCAN", "program": "The DFT code and BoltzTraP2 26.3.1", "known_error": "In our tests on 28 metals, its plasma frequencies missed the measured ones by 13% in the median and were mostly too high, most of all in the magnets Fe and FeSn, at 1.7 and 2.6 times the measured."}, "notes": ["BoltzTraP2 interpolated the bands from 168 irreducible k-points. The sums over the Fermi surface are at 300 K, without spin–orbit coupling. The plasma frequency is Drude's, unscreened. All electrons are taken to have one mean free path λ, which isn't calculated. Correlations that make electrons heavier are left out."], "values": {"plasma_frequency_eV": 5.98, "rms_fermi_velocity_1e5_m_per_s": 9.71, "resistivity_times_mean_free_path_1e-16_ohm_m2": 13.9, "lowest_plasma_frequency_eV": 5.52, "highest_plasma_frequency_eV": 6.81, "resistivity_times_mean_free_path_along_best_axis_1e-16_ohm_m2": 11.7, "resistivity_times_mean_free_path_along_worst_axis_1e-16_ohm_m2": 15.3}, "structure": {"cell": {"a": 5.267, "c": 4.686}, "sites": [["Au", "2c", "1/3", "2/3", 0], ["Au", "3g", 0.3455, 0, 0.5], ["Sb", "1a", 0, 0, 0]], "relaxed_in": "r²SCAN", "starting_structure": "a calculated one from the Alexandria database"}, "ground_state": {"method": "r²SCAN", "program": "dft", "energy_above_hull_meV_per_atom": 83, "magnetic_order": "none"}, "notes_on_the_results": {"notes": ["The plasma frequency is 5.52 eV in the ab plane and 6.81 along c, with a root mean square of 5.98. On their own k-mesh, these sums have 0.27 states per eV and atom at the Fermi level.", "The resistivity times λ is 15.3 × 10⁻¹⁶ Ω m² in the ab plane and 11.7 along c, with a harmonic mean of 13.9."]}, "run_times": {"this_property": ["r²SCAN single point with band energies, 2 runs (6 atoms, 576 k-points): 21 s (bands at 72 k-points) and 32 s (bands at 168 k-points) on 4 vCPUs (Intel Xeon).", "r²SCAN single point with band energies (6 atoms, 576 k-points, bands at 320 k-points): 14 s on 16 vCPUs (AMD EPYC).", "BoltzTraP2, band interpolation and Boltzmann transport, 2 runs (6 atoms): 9 s (3 bands, 72 irreducible k-points) and 11 s (4 bands, 168 irreducible k-points) on 4 vCPUs (Intel Xeon).", "Together these used 8.6 vCPU-minutes."]}}